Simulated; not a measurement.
{"formula": "HoAsO4", "space_group": "I4_1/amd", "property": "point defect", "of": {"defect": "Cl on O's site"}, "method": {"name": "HSE06 supercell at one k-point, with the atoms held where r²SCAN left them after a search in PBEsol, and corrected for its size", "program": "VASP 6.6.1, with our DFT code for the band gap and the permittivities, and pydefect 0.10.1 for the correction"}, "notes": ["Charges from +1 to −1 were calculated, in a supercell of 72 atoms whose images lie 9.9 Å apart. There, at one mean-value k-point, away from Γ, VASP relaxed twelve defect structures with PBEsol, and then, with r²SCAN, the best at each charge that the defect held. A relaxation stops, often at its first step in the second functional, once it is predicted to gain under 4 meV more in the first or 8 meV in the second, and that gain is counted. One that runs out of steps may have up to 50 meV left. The size correction (after Kumagai and Oba) uses a static permittivity of 8.8 to 10.1 by axis.", "Only the nearest neighbours are listed, so longer bonds may be left out.", "The remaining notes are on the crystal's structure and ground state.", "Ho is calculated as trivalent, with its 4f electrons held in the core, so their moment and levels are left out. Its PAW file is pslibrary's, regenerated with an added f projector that was set by agreement with VASP.", "The gap in r²SCAN is usually too narrow, but the 4f levels that are left out, above all Pr's and Tb's, can really lie inside a wide gap, and make the real one narrower still."], "caution": "Some of these results are doubtful; see the notes after them.", "structure": {"origin_choice": 2, "cell": {"a": 7.027, "c": 6.264}, "sites": [["Ho", "4a", 0, 0.75, 0.125], ["As", "4b", 0, 0.25, 0.375], ["O", "16h", 0, 0.068, 0.1995]], "relaxed_in": "r²SCAN", "starting_structure": "a calculated one from the Materials Project"}, "values": {"host_band_gap_eV": 6.07, "stable_charges": [1, -1], "transition_levels": [{"charges": "+1/-1", "above_valence_band_eV": 3.63, "below_conduction_band_eV": 2.44}]}, "ground_state": {"method": "r²SCAN", "program": "our DFT code", "energy_above_hull_meV_per_atom": 0, "magnetic_order_without_4f_moments": "none"}, "notes_on_the_results": {"notes": ["VASP then ran HSE06 on three of the defect's structures and on the perfect cell, with the atoms held. Those are the states that were stable in r²SCAN or might become so, and the hybrid hasn't tested any other charge. The valence-band top is the perfect cell's highest level, moved by r²SCAN's step from its k-point to the true top, and the gap of 6.1 eV is HSE06's by our DFT code. The 4f electrons of Ho are held in the core, so any band edge, level or trapping that they would bring is left out.", "As the Fermi level rises through the gap, the defect's charge goes from +1 to −1. (+1/−1) lies 3.63 eV above the valence-band top and 2.44 eV below the conduction-band bottom. It takes more than one electron at once (negative U), and there the charge 0 lies 0.27 eV higher.", "Counting from the valence-band top, the study from r²SCAN's energies, in the same gap, has (+1/−1) at 3.57 eV.", "At a charge of +1, it has 1 As at 2.13 Å and 2 Ho at 2.62 to 2.76 Å, where O had 1 As at 1.69 Å and 2 Ho at 2.28 to 2.40 Å, and lies 0.5 Å off the site. At a charge of −1, it has 2 Ho at 2.48 to 2.63 Å, 6 O at 2.77 to 2.99 Å and 1 As at 2.86 Å, where O had 1 As at 1.69 Å, 2 Ho at 2.28 to 2.40 Å and 6 O at 2.56 to 3.01 Å, and one As atom has moved 1.2 Å away from the defect's site.", "HSE06 often makes so wide a gap too narrow, by a few tenths of an eV or, in the widest, by over 2 eV, so levels may lie further from one edge or both than is given, and one just inside the true gap may be missed.", "The remaining notes are on the crystal's structure and ground state.", "Only estimates put some other structures of this formula higher, so one may still be lower. They rest partly on a stored DFT result in our DFT code's r²SCAN+rVV10, shifted by a fit to the scale of our DFT code's r²SCAN, and partly on a structure that a learned potential relaxed, and DFT didn't."], "on_the_method": {"known_error": "Twenty donors' levels were 0.13 eV from measured ones on average, but the eight deeper than 0.1 eV were 0.3 off and the worst 1.2."}}, "run_times": {"this_property": ["Our DFT code, r²SCAN single point (12 atoms, 4×4×4 k-mesh): 6 s on 4 vCPUs (AMD EPYC).", "Our DFT code, HSE06 single point with band energies (12 atoms, 32 k-points, bands at 2 k-points): 26 s on 16 vCPUs (AMD EPYC).", "Our DFT code, r²SCAN single point with band energies (12 atoms, 5×5×5 k-mesh, bands at 4 k-points): 6 s on 4 vCPUs (AMD EPYC).", "Our DFT code, r²SCAN DFPT Γ-point phonons, permittivity and Born charges with their ground state (12 atoms, 4×4×4 k-mesh, 4×4×4 k-mesh for the field's response in a reduced basis, 8×8×8 k-mesh for the sum of the electric susceptibility): 3.0 min on 16 vCPUs (AMD EPYC).", "pydefect, finite-size charge corrections, 12 runs: 2 to 3 s each on 4 vCPUs (AMD EPYC), summing to 27 s.", "Its runs, timed or not, include those on the perfect crystal, and the semilocal search for the defect's structures."]}}